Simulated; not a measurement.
{"formula": "EuAl2Te4", "space_group": "P4/nbm", "property": "relaxed structure and formation energy", "method": {"name": "r²SCAN+rVV10", "program": "our DFT code"}, "notes": ["A learned potential took the relaxation's first steps, and DFT finished it. No distortion of lower symmetry was looked for, except any that an order of spins or orbitals brings, so the crystal may be unstable against one.", "The values with spin–orbit coupling rest on a further run, with no atom moved and the spins started along c. All the others leave it out. In our tests on six compounds, our DFT code and VASP differed by 0.01 eV per atom on average in the coupling's effect on the formation energy.", "The hull is built from a list of measured and predicted phases of these elements, in the same method. Most of those were relaxed by a learned potential and then loosely by DFT, which in a few left the potential's cell as it was.", "A label such as Al1 counts that element's sites, in the structure's order.", "r²SCAN can make the volume of a compound of divalent Eu 5% too small.", "Its two gaps alone don't show whether spin–orbit coupling has inverted the bands.", "With spin–orbit coupling a gap in r²SCAN+rVV10 is usually too narrow, unless the bands are inverted, so it needn't be nearer the real one than the gap without.", "r²SCAN+rVV10 can choose the wrong magnetic order, or give one to a crystal that really has none."], "caution": "Some of these results are doubtful; see the notes after them.", "structure": {"origin_choice": 2, "cell": {"a": 8.188, "c": 6.713}, "sites": [["Eu", "2a", 0.25, 0.25, 0], ["Al", "2c", 0.75, 0.25, 0], ["Al", "2d", 0.75, 0.25, 0.5], ["Te", "8m", 0.0748, 0.9252, 0.2488]], "relaxed_in": "r²SCAN+rVV10", "before_relaxation": {"source": "a guess, made by putting other elements into another crystal's structure, and relaxing or resizing it with learned potentials", "space_group": "P4/nbm", "origin_choice": 2, "cell": {"a": 8.309, "c": 6.737}, "sites": [["Eu", "2a", 0.25, 0.25, 0], ["Al", "2c", 0.75, 0.25, 0], ["Al", "2d", 0.75, 0.25, 0.5], ["Te", "8m", 0.0775, 0.9225, 0.248]]}}, "values": {"formation_energy_eV_per_atom": -0.967, "energy_above_hull_meV_per_atom": 0, "cohesive_energy_eV_per_atom": 3.81, "band_gap_eV": 0.32, "gap_is_direct": false, "least_direct_gap_eV": 0.36, "density_g_per_cm3": 5.29, "volume_Å3_per_atom": 32.15, "magnetic_order": "ferromagnetic", "kind_of_order_is_decided_in_this_method": false, "net_moment_μB_per_formula_unit": 7.0, "formation_energy_with_spin_orbit_eV_per_atom": -0.954, "band_gap_with_spin_orbit_eV": 0.1, "dimensions_of_bonding": 3, "is_polar": false, "nearest_neighbours_Å": {"Al–Te": 2.63, "Eu–Te": 3.45}, "neighbours": {"Eu": "8 Te at 3.45 Å", "Al1": "4 Te at 2.63 Å [AlTe₄ tetrahedron, angles 101 to 114°]", "Al2": "4 Te at 2.64 Å [AlTe₄ tetrahedron, angles 101 to 114°]", "Te": "2 Al at 2.63 and 2.64 Å (79° apart) and 2 Eu at 3.45 Å"}, "shortest_distances_of_other_pairs_Å": {"Al–Al": 3.36}, "lowest_mixture_of_other_formulas": [{"formula": "Al2Te3", "space_group": "P2_1/c", "share_of_atoms": 0.714, "formation_energy_eV_per_atom": -0.526, "structure_is_from": "the Materials Project"}, {"formula": "EuTe", "space_group": "Fm-3m", "share_of_atoms": 0.286, "formation_energy_eV_per_atom": -1.973, "structure_is_from": "the Materials Project"}], "energy_above_that_mixture_meV_per_atom": -28}, "notes_on_the_results": {"notes": ["The lowest orders that were compared lie within 1 meV per magnetic atom of each other, so in this method the crystal would order only below about 10 K, if at all, unless other pairs of spins couple more strongly.", "Through its 8 Te, Eu shares edges with 4 Eu and 4 Al, and corners with 8 Al. Through its 4 Te, Al1 shares edges with 4 Eu and 2 Al. Through its 4 Te, Al2 shares edges with 2 Al, and corners with 8 Eu.", "The formation energy is relative to distorted bcc Eu (antiferromagnetic in r²SCAN+rVV10), fcc Al and trigonal Te.", "Another structure of this formula, one built by analogy with a form of EuGa₂Te₄, in space group Cccm, lies 2 meV per atom above the crystal, which counts as a tie, and has nearly the same volume.", "The relaxed crystal is itself among the listed phases, one built by analogy with a form of BaAl₂Te₄.", "The magnetic order is undecided, since the lowest states are too close to rank with confidence.", "The gap depends on the order: in r²SCAN+rVV10 and on the same k-points, another state, with opposed spins and no net moment, has a gap that is 0.06 eV wider.", "The band gap is indirect, from M to Γ. Both edges of the gap belong to the majority spin. The least direct gap within one spin lies at Γ. r²SCAN puts europium's filled 4f states too high, so the real gap may be much wider than r²SCAN's."], "on_the_method": {"known_error": "On compounds with a large volume per atom in our tests, it missed measured formation enthalpies by 0.06 eV per atom and volumes by 1.7% on average. Its competing phases and elements may have used any of our builds. Put on one zero, their energies agreed within 0.13 meV per atom in nine of ten, but about one magnetic run in fifty ended in another state."}}, "run_times": {"relaxation_and_ground_state": ["The learned potential PET-OMat, first guess at the structure, which DFT may not use (14 atoms): 10 s on 4 vCPUs (AMD EPYC).", "Our DFT code, r²SCAN+rVV10 single point, 4 runs (14 atoms, spin-polarised): from 25 s to 34 s (both of those: 36 k-points, light settings) on 4 vCPUs (Intel Xeon), summing to 1.9 min.", "Our DFT code, r²SCAN+rVV10 single point, 7 runs (spin-polarised): from 13 s (28 atoms, 16 k-points, light settings) to 47 s (28 atoms, 18 k-points, light settings) on 16 vCPUs (Intel Xeon), summing to 2.8 min.", "Our DFT code, r²SCAN+rVV10 relaxation (14 atoms, 48 k-points, spin-polarised, 5 steps): 28 s on 16 vCPUs (Intel Xeon).", "Our DFT code, r²SCAN+rVV10 single point with band energies, 3 runs (14 atoms, spin-polarised): from 17 s (36 k-points, bands at 14 k-points) to 61 s (96 k-points, bands at 55 k-points) on 16 vCPUs (Intel Xeon), summing to 99 s.", "Our DFT code, r²SCAN+rVV10+SOC single point with band energies, 2 runs (14 atoms, 36 k-points): 36 s (with a search for the band edges over many further k-points) and 69 s (bands at 14 k-points) on 16 vCPUs (Intel Xeon).", "Together these used 1.9 vCPU-hours."]}}